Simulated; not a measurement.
{"formula": "RbPrSiTe4", "space_group": "P2_1/m", "property": "band gap", "method": {"name": "HSE06, without phonons or spin–orbit coupling, but for the values that name the coupling", "program": "our DFT code", "known_error": "In our tests on six semiconductors with 4f electrons in the core, HSE06's gap was narrower than the measured one, mostly an edge of absorption, by 0.35 eV on average and by up to 0.6."}, "notes": ["Real 4f levels can lie within the gap, and absorb light below it.", "Coordinates of k are in the reciprocal axes of the conventional cell.", "The remaining notes are on the crystal's structure and ground state.", "Pr is calculated as trivalent, with its 4f electrons held in the core, so their moment and levels are left out. Its PAW file is pslibrary's, regenerated with an added f projector that was set by agreement with VASP.", "The ground state's values with spin–orbit coupling are our DFT code's without it, plus the changes that VASP finds in r²SCAN, since our DFT code can't add it with our PAW files that hold 4f electrons in the core."], "caution": "The crystal's structure or ground state is in some doubt; see the notes after the results.", "structure": {"cell": {"a": 7.246, "b": 7.526, "c": 9.825, "beta": 108.65}, "sites": [["Rb", "2e", 0.2463, 0.25, 0.0594], ["Pr", "2e", 0.2335, 0.25, 0.5546], ["Si", "2e", 0.7872, 0.25, 0.6803], ["Te", "2e", 0.584, 0.25, 0.421], ["Te", "2e", 0.5953, 0.25, 0.8494], ["Te", "4f", 0.0166, 0.5091, 0.7216]], "relaxed_in": "r²SCAN+rVV10", "starting_structure": "a calculated one from the Alexandria database"}, "values": {"band_gap_eV": 1.56, "gap_type": "indirect", "valence_top_at": "Γ", "conduction_bottom_at": "zone-boundary point k = (0.5, 0, 0)", "least_direct_gap_eV": 1.67, "least_direct_gap_at": "Γ", "band_gap_with_spin_orbit_eV": 1.42, "least_direct_gap_with_spin_orbit_eV": 1.53}, "ground_state": {"method": "r²SCAN+rVV10", "program": "our DFT code", "energy_above_hull_meV_per_atom": 3, "band_gap_eV": 1.2, "band_gap_with_spin_orbit_eV": 1.06, "magnetic_order_without_4f_moments": "none"}, "notes_on_the_results": {"notes": ["The gap with spin–orbit coupling is HSE06's, less the 0.14 eV that the coupling takes from the gap in VASP's r²SCAN on this structure. That is only an estimate, and may be too wide, since VASP's band edges weren't searched for. The least direct gap with it is estimated in the same way. The coupling can't be added in our DFT code, since our PAW files with 4f electrons in the core are only scalar-relativistic.", "The remaining notes are on the crystal's structure and ground state.", "The ground state's band edges weren't searched for again with spin–orbit coupling, so its gap with that may be too wide."]}, "run_times": {"this_property": ["Our DFT code, HSE06 single point with band energies (14 atoms, 30 k-points, bands at 6 k-points): 3.7 min on 32 vCPUs (Intel Xeon)."]}}